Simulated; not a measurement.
{"formula": "Eu(HF2)2", "space_group": "Fddd", "property": "electric field gradients and quadrupole couplings", "method": {"name": "r²SCAN", "program": "dft", "known_error": "In our tests on 74 crystals, none a known magnet or with a U, 83 quadrupole couplings lay typically 10% from the measured ones, but small ones can be far off, and in four salts with nearly degenerate d orbitals Fe's Mössbauer splittings were mostly 1.6 to 3 times too large."}, "notes": ["The gradients are for atoms at rest. Vzz is the tensor's principal value of largest size. A coupling is the size of eQVzz/h, for the isotope's tabulated quadrupole moment Q (Stone, IAEA, INDC(NDS)-0833, 2021).", "Spin–orbit coupling is left out, which can move the gradients at and beside Eu. In our tests it moved some heavy elements' by next to nothing, and Bi's in Bi₂Se₃ by over half.", "We haven't compared a gradient at Eu with measurement, so the known error doesn't cover it.", "The gradients are those of the magnetic state, whose order, uneven filling of the orbitals or slight distortion can give a site a gradient or an asymmetry that the structure's symmetry forbids. Where it makes a site's atoms differ, the largest is given. An NQR line leaves out the hyperfine field of that order, which would split it.", "Our tests had no ²H.", "The remaining notes are on the crystal's structure and ground state.", "r²SCAN can make the volume of a compound of divalent Eu 5% too small.", "Going by its formulas, the lowest mixture of competing phases holds more trivalent Eu than the crystal does. r²SCAN binds that ion too weakly, and so puts the crystal too low against that mixture, by up to about 40 meV per atom.", "r²SCAN puts europium's filled 4f states too high, so the real gap may be much wider than r²SCAN's.", "r²SCAN can choose the wrong magnetic order, or give one to a crystal that really has none."], "caution": "The crystal's structure or ground state is in some doubt; see the notes after the results.", "structure": {"origin_choice": 2, "cell": {"a": 5.718, "b": 10.765, "c": 11.269}, "sites": [["Eu", "8a", 0.125, 0.125, 0.125], ["H", "16g", 0.125, 0.125, 0.5027], ["F", "32h", 0.0284, 0.3079, 0.9959]], "relaxed_in": "r²SCAN", "starting_structure": "a calculated one, made by putting other elements into a structure from the Materials Project or the Crystallography Open Database and relaxing it with the learned potential PET-OMat"}, "values": {"sites": {"Eu": {"Vzz_1e21_V_per_m2": 3.94, "asymmetry": 0.07, "Vzz_axis": "along c", "isotope": "151Eu", "quadrupole_coupling_size_MHz": 86.0, "highest_NQR_line_MHz": 25.8}, "H": {"Vzz_1e21_V_per_m2": 0.88, "asymmetry": 0.0, "isotope": "2H", "quadrupole_coupling_size_MHz": 0.061, "highest_NQR_line_MHz": 0.045}, "F": {"Vzz_1e21_V_per_m2": 10.7, "asymmetry": 0.3}}}, "ground_state": {"method": "r²SCAN", "program": "dft", "energy_above_hull_meV_per_atom": 79, "magnetic_order": "ferromagnetic", "kind_of_order_is_decided_in_this_method": false}, "notes_on_the_results": {"notes": ["The remaining notes are on the crystal's structure and ground state.", "The magnetic order is undecided, since the lowest states are too close to rank with confidence.", "The gap depends on the order: in r²SCAN and on the same k-points, another state, with opposed spins and no net moment, has a gap that is 0.16 eV wider."]}, "run_times": {"this_property": ["r²SCAN single point with electric field gradients (14 atoms, 240 k-points, spin-polarised): 21 s on 16 vCPUs (Intel Xeon)."]}}